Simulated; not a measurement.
{"material": "amorphous In₆₃Sn₃₇ oxide", "family": "amorphous oxide semiconductors", "design": {"base": "In", "second": "Sn", "second_percent": 37, "third": null, "third_percent": 0, "fourth": null, "fourth_percent": 0}, "nominal_atomic_percent": {"In": 23.46, "O": 62.76, "Sn": 13.78}, "method": "One cell of this glass, which learned potentials quenched from the melt and DFT then relaxed. One cell's values scatter about the glass's. Springs kept the hot anions from pairing. So fast a quench leaves more disorder than a real glass has, and the composition may really crystallise or unmix. VASP then calculated the cells in r²SCAN+rVV10 at one k-point, without spin. A cell counts as relaxed if no force is over 0.15 eV/Å. A learned potential proposes how the ions follow a strain or a field, and directions in which it slides are pinned. That can leave one cell's modulus a fifth too high. The moduli are Voigt's averages, an upper bound. Neighbours are counted within 1.32 times the cation's usual distance to its three nearest anions, and their means are over the cations. The mean bond length averages each kind of bond's median. The formation energy is from the elements' crystals and molecules, whose runs had their own cutoff and k-meshes, with no correction. The electrons' responses are plain r²SCAN's. ε∞ is from our DFT code, by perturbation theory on a 3×3×3 mesh, with the cells as VASP had relaxed them. The ions' part of κ is VASP's, with Born charges from a finite field at one k-point. The spectrum is VASP's, of independent electrons on a 3×3×3 mesh, with the empty bands raised by HSE06's shift. Tauc's line is fitted where α is 30,000 to 200,000 per cm, and no gap is given where it ends well below the cells' lowest transitions. The index is at 633 nm, from our DFT code's ε∞, with that spectrum's dispersion.", "check_against_measurements": {"summary": "Against measurements on dense films and bulk glasses of oxides and oxynitrides, this method's mean error, and its root-mean-square error in a change, were: density 1% low and 5% (45 cases); Young's modulus 18% low and 21% (29 cases); index 1% high and 3% (34 cases); dielectric constant κ 3% low and 37% (76 cases); Tauc gap 13% low and 23% (31 cases, and 1 with no value). Over amorphous materials of all sorts, they were 1% high and 2% for 50 bond lengths, and 1% high and 13% for 53 coordination numbers. No formation energy or thermal conductivity was compared. Those cases had ε∞ from VASP's finite field at one k-point, so the index and κ with our DFT code's ε∞ haven't been compared with measurements.", "properties": {"density": {"bar": "met", "least_change_taken_as_resolved": "12%"}, "Young's modulus": {"bar": "missed, with an error in a change of 21% (23% among films), against a bar of 11% and 64% for predicting no change", "least_change_taken_as_resolved": "26%"}, "refractive index": {"bar": "missed, with an error in a change of 4.1% among films, against a bar of 3.5% and 19% for predicting no change", "least_change_taken_as_resolved": "7%"}, "dielectric constant κ": {"bar": "missed, with an error in a change of 37% (45% among films), against a bar of 15% and 90% for predicting no change", "least_change_taken_as_resolved": "57%"}, "mean bond length": {"bar": "missed, with an error in a change of 2.7% among films, against a bar of 2% and 22% for predicting no change", "least_change_taken_as_resolved": "4%"}, "mean coordination number": {"bar": "missed, with an error in a change of 13% (15% among films), against a bar of 10% and 69% for predicting no change", "least_change_taken_as_resolved": "17%"}}}, "atoms_in_the_cell": {"In": 24, "O": 64, "Sn": 14}, "density_g_per_cm3": 6.903, "youngs_modulus_gpa": 129.512, "mean_coordination": 5.737, "mean_bond_length_angstrom": 2.125, "formation_energy_ev_per_atom": -1.789, "static_dielectric_constant": 15.916, "refractive_index": 2.187, "bulk_modulus_gpa": 128.614, "shear_modulus_gpa": 48.61, "electronic_dielectric_constant": 4.493, "hse06_gap_between_levels_at_gamma_ev": 2.257, "failures": [], "structure_from_the_learned_potential": {"cubic_cell_side_angstrom": 10.95, "positions_angstrom": {"In": [[0.914, 0.486, 2.467], [7.528, 8.541, 10.346], [10.713, 8.832, 8.353], [10.917, 10.228, 5.484], [0.208, 6.488, 4.104], [9.218, 5.556, 9.602], [6.823, 3.389, 2.931], [10.118, 0.249, 10.444], [4.937, 4.357, 10.443], [1.349, 5.723, 9.508], [6.677, 1.231, 10.716], [1.857, 2.84, 10.609], [9.669, 2.491, 8.454], [4.64, 1.064, 5.092], [5.758, 6.468, 2.174], [0.576, 8.407, 0.891], [2.403, 5.463, 1.677], [3.926, 3.885, 7.542], [9.36, 2.24, 4.554], [10.486, 5.167, 6.864], [1.802, 1.171, 7.469], [8.762, 9.825, 2.71], [3.984, 5.459, 4.591], [2.728, 10.729, 10.673]], "O": [[6.513, 5.357, 6.603], [10.634, 6.715, 8.473], [4.791, 0.389, 0.849], [3.058, 1.89, 3.839], [4.302, 10.044, 4.113], [5.673, 1.625, 3.272], [2.508, 7.186, 8.582], [4.574, 8.379, 6.793], [9.417, 9.669, 6.811], [3.383, 3.632, 1.006], [10.92, 2.061, 0.3], [5.028, 4.549, 3.047], [10.374, 10.304, 1.431], [6.209, 10.547, 6.172], [7.594, 5.499, 2.989], [9.481, 0.18, 4.169], [6.809, 9.407, 3.36], [4.451, 8.189, 2.284], [3.775, 5.708, 6.573], [10.666, 3.608, 5.465], [1.196, 9.886, 3.848], [2.696, 1.403, 9.365], [1.5, 7.251, 2.598], [3.614, 0.318, 6.809], [5.449, 8.706, 10.891], [0.317, 2.409, 3.089], [7.707, 3.634, 5.008], [6.542, 9.026, 8.36], [0.059, 4.159, 8.776], [8.605, 4.208, 7.888], [10.907, 0.881, 8.458], [0.869, 4.578, 0.49], [0.789, 1.165, 5.613], [0.74, 9.686, 10.072], [2.147, 4.723, 3.761], [8.85, 4.691, 0.496], [5.715, 6.847, 4.291], [3.127, 7.513, 4.708], [10.341, 5.178, 2.686], [7.223, 7.827, 6.021], [9.697, 7.905, 2.995], [6.23, 0.533, 8.756], [5.926, 2.911, 0.81], [3.596, 9.476, 9.282], [7.362, 7.424, 1.2], [2.985, 4.304, 9.402], [8.245, 1.623, 6.96], [4.4, 6.031, 0.655], [7.781, 6.877, 9.065], [8.682, 2.581, 2.514], [9.929, 7.262, 0.152], [5.722, 3.51, 8.681], [1.233, 9.08, 6.816], [5.089, 6.339, 9.106], [1.08, 6.271, 5.974], [8.909, 9.8, 9.339], [9.438, 6.246, 5.397], [7.432, 10.362, 0.897], [2.12, 7.04, 0.088], [5.203, 2.832, 6.117], [2.299, 3.073, 6.591], [2.372, 1.3, 1.209], [2.244, 9.651, 1.468], [8.555, 1.647, 10.018]], "Sn": [[7.835, 10.614, 7.616], [10.224, 3.497, 1.528], [2.583, 7.475, 6.644], [3.9, 7.578, 10.143], [5.642, 9.714, 1.709], [1.513, 2.952, 4.72], [5.725, 8.83, 5.016], [6.3, 7.066, 7.706], [4.863, 10.191, 7.904], [9.015, 6.415, 1.755], [4.125, 2.084, 2.034], [6.953, 3.337, 6.972], [7.551, 5.983, 4.982], [2.789, 8.821, 3.259]]}}, "structure_relaxed_by_dft": {"cubic_cell_side_angstrom": 10.939, "positions_angstrom": {"In": [[0.892, 0.495, 2.492], [7.537, 8.535, 10.33], [10.721, 8.821, 8.346], [10.907, 10.205, 5.47], [0.205, 6.512, 4.1], [9.198, 5.529, 9.596], [6.806, 3.387, 2.906], [10.102, 0.246, 10.435], [4.928, 4.359, 10.441], [1.341, 5.726, 9.507], [6.672, 1.264, 10.673], [1.83, 2.838, 10.584], [9.684, 2.481, 8.392], [4.641, 1.057, 5.085], [5.748, 6.472, 2.177], [0.582, 8.402, 0.896], [2.402, 5.443, 1.693], [3.916, 3.875, 7.549], [9.326, 2.236, 4.57], [10.481, 5.169, 6.859], [1.811, 1.139, 7.454], [8.753, 9.821, 2.705], [3.978, 5.435, 4.61], [2.71, 10.72, 10.653]], "O": [[6.498, 5.348, 6.612], [10.606, 6.706, 8.468], [4.785, 0.408, 0.841], [3.049, 1.885, 3.838], [4.28, 10.029, 4.145], [5.664, 1.618, 3.262], [2.49, 7.192, 8.578], [4.58, 8.37, 6.788], [9.412, 9.642, 6.785], [3.377, 3.615, 0.995], [10.885, 2.056, 0.304], [5.002, 4.543, 3.043], [10.366, 10.29, 1.431], [6.223, 10.539, 6.152], [7.577, 5.493, 2.976], [9.479, 0.186, 4.157], [6.802, 9.427, 3.352], [4.468, 8.202, 2.285], [3.758, 5.702, 6.587], [10.645, 3.556, 5.528], [1.173, 9.84, 3.826], [2.704, 1.412, 9.347], [1.511, 7.238, 2.597], [3.624, 0.32, 6.804], [5.452, 8.696, 10.87], [0.31, 2.426, 3.098], [7.677, 3.65, 5.002], [6.556, 9.022, 8.352], [0.068, 4.142, 8.78], [8.594, 4.204, 7.874], [10.907, 0.857, 8.433], [0.859, 4.574, 0.506], [0.829, 1.131, 5.581], [0.749, 9.68, 10.064], [2.132, 4.709, 3.775], [8.832, 4.683, 0.506], [5.707, 6.842, 4.293], [3.126, 7.492, 4.7], [10.33, 5.182, 2.697], [7.235, 7.811, 6.012], [9.68, 7.902, 3.006], [6.233, 0.547, 8.724], [5.948, 2.935, 0.803], [3.602, 9.474, 9.268], [7.358, 7.444, 1.21], [2.978, 4.31, 9.401], [8.247, 1.619, 6.905], [4.394, 6.032, 0.662], [7.758, 6.85, 9.075], [8.671, 2.579, 2.526], [9.919, 7.257, 0.153], [5.724, 3.484, 8.688], [1.258, 9.105, 6.82], [5.077, 6.341, 9.096], [1.061, 6.309, 5.976], [8.917, 9.784, 9.319], [9.424, 6.205, 5.377], [7.441, 10.379, 0.873], [2.114, 7.035, 0.094], [5.187, 2.83, 6.108], [2.29, 3.061, 6.6], [2.34, 1.293, 1.211], [2.27, 9.628, 1.458], [8.55, 1.631, 9.937]], "Sn": [[7.844, 10.603, 7.597], [10.215, 3.498, 1.544], [2.589, 7.485, 6.64], [3.89, 7.578, 10.137], [5.653, 9.722, 1.68], [1.506, 2.944, 4.734], [5.735, 8.825, 5.006], [6.296, 7.063, 7.701], [4.872, 10.181, 7.894], [9.002, 6.412, 1.758], [4.098, 2.074, 2.039], [6.937, 3.328, 6.97], [7.533, 5.952, 4.981], [2.797, 8.811, 3.257]]}}, "run_times": ["r²SCAN response to a field in our DFT code, 4 runs (102 atoms): 29 to 33 s each on one H100."]}